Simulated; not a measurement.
{"formula": "C18H26N2Se2Sn", "space_group": "C2", "property": "Mössbauer parameters", "of": {"nucleus": "119Sn"}, "method": {"name": "r²SCAN+rVV10", "program": "dft", "known_error": "In our tests its isomer shifts missed 27 measured ones by 0.12 mm/s on average, and its splittings were typically a quarter off, and too large for tin(II)."}, "notes": ["The parameters are for atoms at rest. Velocities are for the γ ray of 23.87 keV. The splitting has the sign of eQVzz, for the excited level's tabulated quadrupole moment Q of −132 mb (Stone, IAEA, INDC(NDS)-0833, 2021).", "The isomer shift is against CaSnO₃ or SnO₂, from the density at the nucleus by a straight line that is fitted to the measured shifts of 27 sites. How well it ranks similar crystals hasn't been tested.", "Spin–orbit coupling is left out, which can move the gradients at and beside Sn. In our tests it moved some heavy elements' by next to nothing, and Bi's in Bi₂Se₃ by over half.", "The remaining notes are on the crystal's structure and ground state.", "In a crystal of molecules, the gap in r²SCAN+rVV10 was typically 35 to 45% narrower than by G₀W₀ in our tests."], "values": {"sites": {"Sn": {"isomer_shift_mm_per_s": 1.88, "quadrupole_splitting_mm_per_s": 2.87, "Vzz_1e21_V_per_m2": -33.6, "asymmetry": 0.44, "Vzz_axis": "at 23° to its shortest bond (to C)"}}}, "structure": {"cell": {"a": 15.084, "b": 7.145, "c": 9.988, "beta": 116.05}, "sites": [["N", "4c", 0.1777, 0.0015, 0.236], ["H", "4c", -0.0101, 0.8239, 0.3157], ["H", "4c", 0.0014, 0.295, 0.8484], ["H", "4c", 0.0497, 0.0386, 0.6401], ["H", "4c", 0.0623, 0.0286, 0.3432], ["H", "4c", 0.0662, 0.3995, 0.4404], ["H", "4c", 0.1183, 0.2761, 1.0041], ["H", "4c", 0.1104, 0.3006, 0.8237], ["H", "4c", 0.1179, 0.7284, 0.528], ["H", "4c", 0.174, 0.79, 0.9092], ["H", "4c", 0.1831, 0.1387, 0.5685], ["H", "4c", 0.2087, 1, 0.8506], ["H", "4c", 0.224, 0.9789, 0.0346], ["H", "4c", 0.2149, 0.281, 0.265], ["Sn", "2a", 0, 0.9025, 0], ["C", "4c", 0.0129, 0.975, 0.7025], ["C", "4c", 0.0721, 0.0237, 0.8665], ["C", "4c", 0.0753, 0.2351, 0.888], ["C", "4c", 0.1377, 0.428, 0.5324], ["C", "4c", 0.1753, 0.9424, 0.9197], ["C", "4c", 0.166, 0.6109, 0.5804], ["C", "4c", 0.2023, 0.2828, 0.6025], ["C", "4c", 0.2058, 0.8252, 0.2805], ["C", "4c", 0.2409, 0.1405, 0.3044], ["Se", "4c", 0.1141, 0.6357, 0.1738]], "relaxed_in": "r²SCAN+rVV10", "starting_structure": "a measured one from the Crystallography Open Database"}, "ground_state": {"method": "r²SCAN+rVV10", "program": "dft", "energy_above_hull_meV_per_atom": 155, "magnetic_order": "none"}, "notes_on_the_results": {"notes": ["By Löwdin's projections, Sn's valence shell holds 1.28 s and 1.83 p electrons, of which the p orbital along the axis of Vzz holds 0.71 electrons, and the two across it 0.56 each on average. These counts move charge from anions to cations, so they compare only between sites with like neighbours, and to about 0.03 electron. In our tests an imbalance of under 0.2 electron followed the gradient poorly. In a few test crystals an s electron was worth about +3.6 mm/s of shift, and a p electron −0.4.", "The remaining notes are on the crystal's structure and ground state.", "Its volume ends 8% smaller than in the measured structure from which it began. The calculation leaves out thermal and zero-point expansion."]}, "run_times": {"this_property": ["r²SCAN+rVV10 single point with electric field gradients (49 atoms, 100 k-points): 23 s on 16 vCPUs (AMD EPYC).", "r²SCAN+rVV10 single point (49 atoms, 100 k-points): 20 s on 16 vCPUs (AMD EPYC).", "Together these used 11 vCPU-minutes."]}}